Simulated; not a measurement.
{"material": "amorphous SiO₂/largely crystalline HfO₂ with an oxide layer of 50% B and 50% In", "family": "dipole layers between amorphous silica and largely crystalline hafnia", "design": {"dopant": "B", "codopant": "In", "share": 50}, "added_cations_1e14_per_cm2": {"B": 3.63, "In": 3.63}, "method": "Learned potentials made this structure. NEP89 quenched the two films, and PET-MAD relaxed them, and then, with every mass set to 25 u, melted the middle of the stack at 5000 K, held it at 3200 K for 4.5 ps, cooled it to 1400 K in 9 ps and then to 100 K, and relaxed it. r²SCAN at 500 eV (PAW, Γ point, dipole correction) then relaxed it for up to 12 steps, towards 0.12 eV/Å. Atoms tagged 0 stayed where the potentials put them, and those tagged 2 moved as one body. The undoped stacks' and crystalline oxides' values were calculated beforehand in the DFT code, with the same PAW files. A threshold shift is the vacuum step of a blank, which is the same stack with a layer of HfO₂, less this stack's.", "check_against_measurements": "This method missed its check: for six elements, differences between mean shifts were 0.32 V off, where 0.25 was allowed and predicting no change gives 0.44. That supports a large change's direction, and not its size. The other quantities are unchecked. No measured shift was compared for B. No measured shift was compared for In.", "limits": "There is no silicon channel, gate metal or fixed charge, and the layer was put at the interface by hand. The potentials have no explicit long-range electrostatics. PET-MAD's energies favour large dipoles more than r²SCAN's do, so it probably exaggerates differences between layers. The slab's free faces can set its gap. The melt's height is fixed by an assumed volume for each oxide, which the added thickness mostly repeats.", "note": "This is one small glass. Its step scatters from glass to glass by 0.6 to 1.2 V, depending on the layer, so only the mean of many is a prediction. A state's shares are as the DFT code divides it among the atoms, and another division would give other shares.", "zero_of_the_shifts": "The blank only adds HfO₂ to HfO₂, which should shift nothing, yet its vacuum step lies 0.26 ± 0.05 V from that of the stack with no layer, for an unknown cause. So the zero of these shifts is unsure by about that much, and those from the blank were mostly more negative than the measured ones. This layer's mean shift is negative from the blank and positive from the stack with no layer, so the calculation doesn't show which way it moves a threshold.", "threshold_shift_of_all_cells_V": {"mean": -0.071, "standard_error": 0.074, "cells": 126, "mean_from_the_stack_with_no_layer": 0.189}, "r2SCAN": {"vacuum_step_hafnia_less_silica_eV": -1.891, "slab_gap_eV": 3.447, "highest_filled_state_shares": {"O": 0.94, "Si": 0.0, "Hf": 0.01, "B": 0.03, "In": 0.02}, "lowest_empty_state_shares": {"O": 0.48, "Si": 0.02, "Hf": 0.06, "B": 0.01, "In": 0.44}, "threshold_shift_V": 0.247, "largest_force_left_eV_per_angstrom": 0.792, "dopants": {"B": {"effective_coordination_number": 2.88, "oxygen_bond_angstrom": 1.369, "share_of_its_oxygens_on_Si": 0.18, "share_of_its_oxygens_on_Hf": 0.45}, "In": {"effective_coordination_number": 4.58, "oxygen_bond_angstrom": 2.116, "share_of_its_oxygens_on_Si": 0.22, "share_of_its_oxygens_on_Hf": 0.61}}, "Si_O_Si_bridges": 45, "oxygens_on_one_Si": 6, "O_O_bonds": 0}, "structure_from_the_learned_potentials": {"cell_angstrom": [10.5, 10.5, 29.0], "elements": "O Si Si O O Si Si O O Si O O Si O O O O O Si O O O O O O O O O Si O O Si O O O Si Si O O O Si O O O Si O O Si O O Si Si Si O Si O O O O Si O O Si Si Si O Si Si O O O O O O Hf O Hf Hf O O O O Hf Hf O Hf O O O O O O Hf Hf O O Hf Hf O O Hf O O Hf Hf O O O O Hf Hf O O Hf O O Hf O O O O O Hf O O Hf O Hf O Hf O O O O Hf O O O Hf O O O O Hf O O O B O In B In O O O O O B In O O B O In", "tags": "01110100000101101000111101010101000000001111011110100011100101011101100111221122212122111222121122112212222111121121112212121211122222121122112111111111111111111111", "positions_angstrom": [[0.079, 10.281, 7.789], [6.83, 3.962, 11.971], [5.765, 5.975, 10.123], [1.132, 3.571, 9.926], [1.404, 2.57, 7.586], [6.745, 3.358, 9.217], [5.028, 10.358, 7.154], [2.867, 2.865, 5.475], [10.083, 4.404, 7.809], [9.795, 4.608, 6.198], [2.537, 8.238, 8.558], [7.643, 3.445, 10.624], [1.362, 2.436, 5.964], [8.431, 8.306, 11.475], [4.378, 0.783, 11.21], [9.0, 10.304, 5.63], [6.36, 7.502, 9.983], [5.268, 10.115, 8.733], [1.043, 3.939, 8.385], [8.203, 4.44, 5.846], [8.442, 9.176, 9.095], [6.001, 0.473, 16.004], [0.801, 1.987, 11.961], [0.348, 8.759, 10.196], [4.459, 1.349, 6.85], [10.345, 9.961, 12.356], [0.972, 0.906, 5.574], [6.123, 5.397, 11.602], [0.024, 10.211, 6.152], [1.132, 4.725, 12.201], [4.045, 9.175, 6.621], [4.279, 2.042, 12.269], [6.815, 3.069, 7.63], [0.403, 8.743, 5.631], [2.076, 5.134, 7.99], [9.358, 0.05, 8.842], [3.682, 5.298, 8.212], [0.218, 3.483, 5.437], [10.279, 6.094, 5.748], [7.656, 1.917, 5.511], [2.608, 7.087, 14.473], [0.037, 7.21, 12.346], [7.794, 4.186, 13.266], [3.13, 3.064, 11.703], [0.621, 7.326, 6.371], [4.177, 5.651, 9.756], [5.679, 2.88, 12.317], [5.524, 0.533, 10.079], [6.652, 10.096, 10.784], [2.228, 7.192, 6.16], [10.023, 8.559, 11.611], [4.264, 2.882, 6.321], [7.805, 0.562, 6.375], [8.265, 0.832, 7.92], [10.01, 0.99, 11.836], [5.844, 2.051, 9.601], [6.458, 4.966, 9.06], [6.435, 10.212, 6.371], [4.238, 3.925, 7.579], [1.332, 6.312, 11.913], [4.31, 6.599, 7.459], [1.504, 6.525, 10.304], [3.308, 7.849, 7.169], [1.559, 3.326, 11.464], [1.155, 7.724, 9.24], [9.634, 0.855, 10.228], [7.058, 3.302, 6.059], [7.413, 8.739, 10.285], [2.513, 6.912, 12.848], [5.545, 3.432, 5.442], [0.199, 7.421, 7.955], [8.978, 1.581, 12.92], [9.542, 7.19, 19.695], [1.592, 7.222, 19.822], [4.154, 3.744, 22.037], [0.272, 3.747, 23.512], [5.65, 9.075, 19.38], [2.989, 7.288, 18.386], [5.57, 5.499, 21.554], [3.04, 5.494, 21.749], [2.714, 0.243, 23.56], [1.825, 1.09, 18.389], [6.818, 1.993, 23.138], [0.477, 5.427, 19.374], [8.291, 5.494, 21.75], [6.819, 8.993, 23.138], [1.355, 8.607, 17.688], [1.125, 1.786, 15.549], [7.175, 5.515, 17.847], [7.963, 7.243, 23.561], [5.523, 3.747, 23.509], [5.567, 1.997, 21.552], [3.201, 4.027, 18.16], [1.569, 8.992, 23.139], [9.355, 9.15, 17.944], [9.588, 3.75, 19.866], [1.568, 5.493, 23.14], [4.155, 7.244, 22.039], [1.333, 9.956, 15.103], [3.325, 3.604, 16.125], [1.568, 1.993, 23.138], [0.273, 0.247, 23.511], [3.222, 5.676, 15.04], [9.406, 3.744, 22.038], [9.405, 7.246, 22.038], [0.272, 7.249, 23.514], [0.318, 1.998, 21.554], [1.584, 3.65, 19.339], [6.822, 2.226, 17.665], [8.154, 7.332, 17.988], [5.827, 5.554, 19.453], [3.041, 8.993, 21.75], [4.384, 3.775, 19.833], [8.216, 3.704, 18.183], [7.964, 0.243, 23.56], [6.884, 3.733, 19.694], [7.722, 0.322, 17.313], [3.017, 0.61, 16.356], [2.713, 7.241, 23.562], [3.04, 1.996, 21.748], [6.85, 8.857, 17.488], [8.29, 8.995, 21.749], [0.0, 8.88, 16.128], [2.714, 3.743, 23.563], [4.331, 7.305, 19.948], [9.404, 0.245, 22.036], [4.495, 0.253, 19.962], [5.654, 1.927, 19.415], [10.064, 0.195, 19.968], [4.154, 0.245, 22.037], [5.522, 0.248, 23.51], [0.32, 5.499, 21.555], [8.291, 1.995, 21.748], [5.522, 7.247, 23.513], [0.255, 8.841, 19.416], [0.319, 8.997, 21.554], [9.145, 7.279, 16.1], [6.926, 0.243, 19.263], [6.819, 5.493, 23.139], [5.569, 8.997, 21.555], [6.841, 7.354, 19.605], [4.032, 1.987, 17.966], [7.964, 3.743, 23.562], [0.265, 1.984, 19.366], [3.686, 8.198, 14.86], [9.12, 0.038, 15.808], [9.35, 1.944, 17.933], [7.62, 3.84, 14.594], [1.109, 7.28, 15.161], [9.746, 1.823, 14.798], [1.763, 0.626, 15.581], [4.611, 9.506, 15.99], [8.818, 3.745, 15.393], [9.73, 5.211, 17.775], [4.368, 5.677, 18.032], [4.211, 8.856, 17.905], [6.447, 3.597, 15.166], [2.551, 4.543, 15.392], [10.255, 5.546, 15.726], [3.999, 1.543, 13.774], [1.242, 4.33, 15.178], [2.932, 1.189, 17.646], [1.877, 5.626, 17.827], [4.949, 2.278, 15.437]]}, "structure_after_r2SCAN": {"cell_angstrom": [10.5, 10.5, 29.0], "elements": "O Si Si O O Si Si O O Si O O Si O O O O O Si O O O O O O O O O Si O O Si O O O Si Si O O O Si O O O Si O O Si O O Si Si Si O Si O O O O Si O O Si Si Si O Si Si O O O O O O Hf O Hf Hf O O O O Hf Hf O Hf O O O O O O Hf Hf O O Hf Hf O O Hf O O Hf Hf O O O O Hf Hf O O Hf O O Hf O O O O O Hf O O Hf O Hf O Hf O O O O Hf O O O Hf O O O O Hf O O O B O In B In O O O O O B In O O B O In", "tags": "01110100000101101000111101010101000000001111011110100011100101011101100111221122212122111222121122112212222111121121112212121211122222121122112111111111111111111111", "positions_angstrom": [[0.079, 10.281, 7.789], [6.73, 3.9, 11.948], [5.762, 5.966, 10.132], [1.039, 3.557, 9.914], [1.404, 2.57, 7.586], [6.765, 3.354, 9.214], [5.028, 10.358, 7.154], [2.867, 2.865, 5.475], [10.083, 4.404, 7.809], [9.795, 4.608, 6.198], [2.537, 8.238, 8.558], [7.637, 3.451, 10.639], [1.362, 2.436, 5.964], [8.45, 8.318, 11.48], [4.242, 0.784, 10.994], [9.0, 10.304, 5.63], [6.374, 7.487, 10.013], [5.268, 10.115, 8.733], [1.043, 3.939, 8.385], [8.203, 4.44, 5.846], [8.424, 9.183, 9.101], [6.004, -0.38, 15.455], [0.71, 1.981, 11.955], [0.352, 8.765, 10.17], [4.459, 1.349, 6.85], [10.384, 9.952, 12.342], [0.972, 0.906, 5.574], [6.094, 5.378, 11.616], [0.024, 10.211, 6.152], [0.939, 4.706, 12.15], [4.045, 9.175, 6.621], [4.151, 1.988, 12.104], [6.815, 3.069, 7.63], [0.403, 8.743, 5.631], [2.076, 5.134, 7.99], [9.358, 0.05, 8.842], [3.682, 5.298, 8.212], [0.218, 3.483, 5.437], [10.279, 6.094, 5.748], [7.656, 1.917, 5.511], [2.538, 6.18, 14.354], [0.091, 7.24, 12.329], [7.608, 4.022, 13.314], [3.017, 3.068, 11.643], [0.621, 7.326, 6.371], [4.176, 5.65, 9.755], [5.55, 2.82, 12.167], [5.524, 0.522, 10.049], [6.611, 10.076, 10.819], [2.228, 7.192, 6.16], [10.049, 8.574, 11.587], [4.264, 2.882, 6.321], [7.805, 0.562, 6.375], [8.265, 0.832, 7.92], [9.946, 0.963, 11.86], [5.922, 2.016, 9.588], [6.459, 4.959, 9.071], [6.435, 10.212, 6.371], [4.238, 3.925, 7.579], [1.303, 6.263, 11.85], [4.31, 6.599, 7.459], [1.481, 6.505, 10.261], [3.308, 7.849, 7.169], [1.441, 3.309, 11.448], [1.154, 7.727, 9.224], [9.578, 0.837, 10.246], [7.058, 3.302, 6.059], [7.41, 8.742, 10.298], [2.58, 6.622, 12.792], [5.545, 3.432, 5.442], [0.199, 7.421, 7.955], [8.936, 1.452, 13.011], [9.517, 6.484, 19.296], [1.576, 6.537, 19.298], [4.152, 3.021, 21.556], [0.27, 3.024, 23.031], [5.608, 8.308, 18.963], [2.975, 6.568, 17.834], [5.567, 4.776, 21.073], [3.038, 4.771, 21.268], [2.712, -0.48, 23.079], [2.025, 0.578, 17.927], [6.816, 1.27, 22.657], [0.467, 4.773, 18.93], [8.289, 4.772, 21.269], [6.816, 8.27, 22.657], [1.261, 7.957, 17.24], [1.259, 0.82, 15.112], [7.114, 4.76, 17.374], [7.961, 6.52, 23.08], [5.521, 3.024, 23.028], [5.565, 1.274, 21.071], [3.131, 3.263, 17.769], [1.567, 8.269, 22.658], [9.219, 8.377, 17.507], [9.572, 3.024, 19.372], [1.566, 4.77, 22.659], [4.153, 6.522, 21.558], [1.497, 8.984, 14.686], [2.986, 2.744, 15.819], [1.566, 1.27, 22.657], [0.271, -0.476, 23.03], [2.821, 4.584, 14.41], [9.404, 3.021, 21.557], [9.403, 6.523, 21.557], [0.27, 6.526, 23.033], [0.316, 1.275, 21.073], [1.589, 3.022, 19.052], [7.071, 1.339, 17.217], [8.152, 6.507, 17.551], [5.784, 4.791, 18.961], [3.039, 8.27, 21.269], [4.389, 2.986, 19.372], [8.254, 3.011, 17.657], [7.962, -0.48, 23.079], [6.868, 2.97, 19.161], [7.648, -0.624, 16.767], [3.143, -0.27, 15.932], [2.711, 6.518, 23.081], [3.038, 1.273, 21.268], [6.686, 8.005, 16.911], [8.288, 8.272, 21.268], [-0.051, 8.161, 15.67], [2.712, 3.02, 23.082], [4.309, 6.52, 19.458], [9.402, -0.478, 21.555], [4.523, -0.428, 19.509], [5.758, 1.161, 18.945], [10.072, -0.455, 19.411], [4.152, -0.478, 21.556], [5.52, -0.475, 23.029], [0.317, 4.776, 21.074], [8.288, 1.272, 21.267], [5.52, 6.524, 23.032], [0.189, 8.145, 18.946], [0.317, 8.274, 21.073], [9.019, 6.64, 15.598], [6.93, -0.604, 18.757], [6.817, 4.77, 22.658], [5.567, 8.274, 21.074], [6.826, 6.604, 19.116], [4.266, 1.226, 17.369], [7.962, 3.02, 23.081], [0.359, 1.335, 18.858], [3.624, 6.902, 15.314], [9.188, -0.639, 15.438], [9.754, 1.589, 17.211], [7.387, 3.388, 14.526], [1.01, 6.402, 14.914], [9.869, 1.399, 14.878], [1.888, -0.319, 15.144], [4.717, 8.548, 15.7], [8.547, 3.235, 15.334], [9.646, 4.725, 17.381], [4.319, 4.89, 17.554], [4.119, 8.237, 17.62], [6.211, 3.01, 15.005], [2.183, 3.532, 15.005], [10.042, 4.866, 15.233], [3.874, 1.286, 13.505], [0.83, 3.336, 14.888], [3.096, 0.452, 17.138], [1.835, 4.867, 17.367], [4.934, 1.488, 15.189]]}, "run_times": ["melt and quench of 2 cells with the learned potential PET-MAD, 64 runs (164 atoms): 2,041 to 6,182 s each on 4 vCPUs (AMD EPYC, Intel Xeon).", "r²SCAN relaxation, 128 runs (164 atoms): 115 to 1,090 s each on 16 vCPUs (AMD EPYC, Intel Xeon).", "HSE06 single point, 4 runs (164 atoms): 442 to 849 s each on 16 vCPUs (AMD EPYC, Intel Xeon)."]}